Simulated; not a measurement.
{"formula": "Rb2KIrF6", "space_group": "Fm-3m", "property": "spin–orbit splittings at the band edges", "method": {"name": "r²SCAN with spin–orbit coupling", "program": "dft", "known_error": "In our tests on 11 semiconductors with no atom heavier than tellurium, r²SCAN's split-off energies were typically 5% under the measured ones (in Carrier and Wei, arXiv:cond-mat/0403409), while its gaps are usually too narrow, and its spin splittings have had only one test against measurement (Sakano et al., arXiv:1205.3005)."}, "notes": ["The bands, and so the gap, were made self-consistent with spin–orbit coupling, with no atom moved.", "The crystal has an inversion, which with time reversal keeps every level twofold, so no band's spins are split.", "The remaining notes are on the crystal's structure and ground state.", "In our tests on compounds of Rh, Ir, Pd, Pt or Au with oxygen or a halogen, the gap in r²SCAN was typically 30 to 50% narrower than HSE06's, which may itself be too wide.", "With spin–orbit coupling a gap in r²SCAN is usually too narrow, so it needn't be nearer the real one than the gap without."], "values": {"r²SCAN_gap_without_the_coupling_eV": 3.15, "r²SCAN_gap_with_the_coupling_eV": 2.83, "valence_top_at": "X", "conduction_bottom_at": "X", "valence_split_off_energy_eV": 0.76, "valence_spin_splitting_meV": 0, "valence_spin_splitting_coefficient_α_eV_Å": 0, "conduction_spin_splitting_meV": 0, "conduction_spin_splitting_coefficient_α_eV_Å": 0}, "structure": {"cell": {"a": 8.951}, "sites": [["Rb", "8c", 0.25, 0.25, 0.25], ["K", "4a", 0, 0, 0], ["Ir", "4b", 0.5, 0.5, 0.5], ["F", "24e", 0.2755, 0, 0]], "relaxed_in": "r²SCAN", "starting_structure": "a calculated one from the Materials Project"}, "ground_state": {"method": "r²SCAN", "program": "dft", "energy_above_hull_meV_per_atom": 8, "magnetic_order": "none"}, "notes_on_the_results": {"notes": ["Without the coupling, the valence edge at W has three levels within 75 meV. With it, the second pair of levels there lies 736 meV lower than the first, and the third 780 meV lower. That fits one threefold level which the crystal field has split, with a split-off energy of 755 meV, though the levels' orbitals weren't examined. The coupling has the reverse of its sign in p orbitals, so papers often give this energy a minus sign.", "Without the coupling, the conduction edge isn't a threefold level that lies clear of the other bands, so it gets no split-off energy.", "The remaining notes are on the crystal's structure and ground state.", "The crystal lies 8 meV per atom above another structure of this formula, one built by analogy with a form of Rb₂KGaF₆, in space group I4/m."]}, "run_times": {"this_property": ["r²SCAN+SOC single point with band energies (10 atoms, 4×4×4 k-mesh, with a search for the band edges over many further k-points): 7 s on 16 vCPUs (Intel Xeon)."]}}